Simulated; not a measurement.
{"formula": "Ag4Au4In3", "space_group": "Immm", "property": "orbital make-up of the electronic states", "method": {"name": "r²SCAN, with Löwdin's projections of the states", "program": "our DFT code", "known_error": "In our tests on 61 crystals, our DFT code and VASP agreed within 0.05 eV on a centre and 1 point on a share nine times in ten, but another choice of orbitals often changes a share by 10 to 60% of itself, and typically moves a centre by 0.1 eV, or by 0.3 for an early metal's d and 0.7 for a metal's p."}, "notes": ["Our DFT code projects the states on free atoms' orbitals, made orthogonal by Löwdin's method, and our own script averages over energy, so counts and shares are approximate.", "A shell's centre is the mean energy of the middle 80% of its filled states, over all its element's atoms, and its marks are the means around their 10% and 90% points. Its count includes its share of the bonds, so a formally empty shell has one too.", "Energies are from the Fermi level, and states are counted down to −12 eV, or −17 for In 5s and In 5p. A shell may have gaps between its marks, so its centre is a mean and needn't be a level. Weight in a distant band can pull a mark far out, and the centre too.", "Densities of states are of both spins, and are converged to about 5%, except beside narrow peaks and in dips. Those at the Fermi level are averaged over about 0.1 eV, so beside a steep edge they take in its tail.", "The rest of the states lies in shells that aren't named, such as most elements' outer s, or in no orbital, as between the atoms. Most metals' empty p shells aren't projected on, so their neighbours' counts and shares take in part of that weight.", "These states are calculated without spin–orbit coupling, which would split Au 5d and In 5p."], "values": {"filled_shells": {"Ag 4d": {"electrons_per_atom": 9.8, "centre_eV": -4.87, "lower_mark_eV": -6.1, "upper_mark_eV": -3.5}, "Au 5d": {"electrons_per_atom": 9.7, "centre_eV": -4.71, "lower_mark_eV": -6.1, "upper_mark_eV": -3.3}, "In 5s": {"electrons_per_atom": 1.3, "centre_eV": -5.81, "lower_mark_eV": -8.9, "upper_mark_eV": -0.8}, "In 5p": {"electrons_per_atom": 2.3, "centre_eV": -3.95, "lower_mark_eV": -7.4, "upper_mark_eV": -0.7}}, "states_at_the_fermi_level_per_eV_per_atom": 0.3, "mean_states_per_eV_per_atom_in_ranges_from_the_fermi_level": {"−1.5 to 0 eV": 0.3, "−0.3 to 0 eV": 0.3, "0 to 0.3 eV": 0.32, "0 to 1.5 eV": 0.27}, "shares_at_the_fermi_level_percent": {"In 5p": 30, "In 5s": 16, "Au 5d": 9, "Ag 4d": 6, "the rest": 39}, "states_at_the_fermi_level_per_eV_per_atom_of_its_element": {"Ag 4d": 0.048, "Au 5d": 0.075, "In 5s": 0.18, "In 5p": 0.33}}, "structure": {"cell": {"a": 3.485, "b": 3.706, "c": 32.132}, "sites": [["Ag", "4i", 0, 0, 0.0901], ["Ag", "4i", 0, 0, 0.2713], ["Au", "4i", 0, 0, 0.1819], ["Au", "4i", 0, 0, 0.4535], ["In", "2a", 0, 0, 0], ["In", "4i", 0, 0, 0.3622]], "relaxed_in": "r²SCAN", "starting_structure": "a calculated one from the Alexandria database"}, "ground_state": {"method": "r²SCAN", "program": "our DFT code", "energy_above_hull_meV_per_atom": 69, "magnetic_order": "none"}, "notes_on_the_results": {"notes": ["Within 1.5 eV of the Fermi level the density of states, per eV and atom and averaged over about 0.1 eV, is highest (0.32) at +0.20 eV. Within 1.5 eV of the Fermi level it is lowest (0.21) at the upper end of that range.", "The remaining notes are on the crystal's structure and ground state.", "The crystal's relaxation began in space group C2/m with 11 atoms in the primitive cell, and ended within 0.03 Å of the higher symmetry of space group Immm."]}, "run_times": {"this_property": ["Our DFT code, r²SCAN single point with density of states (11 atoms, 10×10×10 k-mesh, 19×19×19 k-mesh for the density of states): 3.5 min on 16 vCPUs (Intel Xeon)."]}}